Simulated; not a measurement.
{"guest": "N", "face": "MnP-type RhSi(011)", "about": "N on the face and between the atoms under it. That bears on whether it gathers at the face of a growing film of RhSi, or is buried in it. The face was cut from the crystal with a = 5.57, b = 3.11, c = 6.39 Å, with Si outermost.", "coverage": "8 N atoms in the cell, or 10.1 on each nm². One goes under the face while the others stay on their sites.", "method": "Plane-wave PAW DFT in VASP 6.6.1, with its usual datasets at 450 eV. rev-vdW-DF2 made the structures, from the proposals of the learned potential PET-MAD. RPBE, BEEF-vdW and r²SCAN+rVV10 are single points on those, with all lengths scaled to each one's own lattice. The face is an ideal one, in a small cell with no other defect, and energies are electronic unless they say otherwise. The slab is Rh32Si32, 9.8 Å thick with its lowest 20 atoms held, in a cell of 0.79 nm² by 23.6 Å. Its k-mesh is 3×3 for structures and 4×4 shifted for energies, which are extrapolated from a Gaussian smearing of 0.2 eV, and have a dipole correction. The slab's runs have no spin, and each state was tested for a magnet from one start in rev-vdW-DF2. Against rev-vdW-DF2's, lengths are +0.8% in RPBE, +0.5% in BEEF-vdW, -0.5% in r²SCAN+rVV10. A depth is measured from the surface that a ball of radius 4 Å traces as it rolls over the film's nuclei. An atom is on the face where that is negative, shallow down to 2.15 Å, and deep from there to 4.3 Å.", "search": "PET-MAD relaxed 64 layers on the lone atom's sites, and DFT 4 of them. The layer is the lowest whose atoms all stay apart and on the face. The atom that goes under is PET-MAD's most weakly bound, among those whose removal moves no other by over 0.9 Å, if there are any. PET-MAD relaxed 480 starts of that atom, on the face and under it, and found 102 minima that leave the other atoms on their sites. DFT relaxed the lowest few of each zone. A zone's state is the lowest that ended there. Any structure in which whole planes of the film had slid was set aside, even if lower, since these values are for the unfaulted film. PET-MAD then tried 192 bands between near minima, and 96 pushes of the atom. A top is the highest saddle that DFT converged on the lowest route that was found between two states, and was followed down on both sides. A route may begin at any site on the face whose depth is less than −0.8 Å, since moves along the face are taken to be easier. A lower state or route may exist, and a hop this near the face needn't have the bulk's barrier. Last, as a test, each buried state with a film atom over 0.6 Å off its clean site was shaken at random, by about 0.08 Å an atom, and relaxed again. One such shake can miss an unstable state.", "known_errors": ["Our check against measurements, mostly quoted ones, had only lone atoms in pure metals, with no halogen and only two on a lattice site. It added the interstitials' zero-point energies. For the deepest H's energy against the enthalpy of solution in the bulk, in 14 cases (H), rev-vdW-DF2 was off by a mean 0.11 eV (24% of their mean size), and by 21% in the changes between them, which met our mark. The first figure is 42% in RPBE, 52% in BEEF-vdW and 23% in r²SCAN+rVV10. For the face's state against the deepest, beside the enthalpy of segregation, in 15 cases (C, S, Si and H), rev-vdW-DF2 was off by a mean 0.29 eV (23% of their mean size), and by 56% in the changes between them, which missed our mark. The first figure is 25% in RPBE, 25% in BEEF-vdW and 30% in r²SCAN+rVV10. Those on a lattice site were off by 0.70 eV (50%) and 0.75 eV (79%), against measurements that we had marked beforehand as weak.", "For the barriers against measured ones, most of which are of diffusion in the bulk and were set beside the inner hop's, in 15 cases (C, H, N and O), rev-vdW-DF2 was off by a mean 0.24 eV (18% of their mean size), and by 34% in the changes between them, which missed our mark. The first figure is 17% in RPBE, 19% in BEEF-vdW and 19% in r²SCAN+rVV10.", "In random samples, the differences between a case's states and tops moved by a mean 0.01 eV (1% of their mean size) and at most 0.10 eV, in 174 cases, with two more k-points each way in rev-vdW-DF2. Lone atoms' formation energies then moved by a mean 0.01 eV (1% of their mean size) and at most 0.14 eV, in 171 cases. The Bader charges' grid wasn't tested.", "Our DFT code, a second code with its own datasets, differed on the energies between states and tops by a mean 0.02 eV (1% of their mean size) and at most 0.14 eV, in 122 cases, and in r²SCAN+rVV10 by a mean 0.02 eV (1% of their mean size) and at most 0.15 eV, in 122 cases. It didn't repeat the formation energies.", "On lattice sites, a larger slab moved those differences in rev-vdW-DF2 by a mean 0.11 eV (13% of their mean size) and at most 0.53 eV, in 18 cases, and the formation energies by a mean 0.09 eV (5% of their mean size) and at most 0.59 eV, in 20 cases.", "Between the atoms, a larger slab moved those differences in rev-vdW-DF2 by a mean 0.08 eV (4% of their mean size) and at most 0.37 eV, in 9 cases, and the formation energies by a mean 0.05 eV (4% of their mean size) and at most 0.20 eV, in 9 cases.", "With three times the starts, on the same potential, 1 of 119 states and 1 of 15 tops were new or over 0.05 eV lower."], "states": {"on the face": {"mean_formation_energy_eV": {"from": "NH3 less 3/2 H2, in the gas", "rev-vdW-DF2": 1.34, "RPBE": 1.73, "BEEF-vdW": 1.43, "r²SCAN+rVV10": 1.43, "range": "0.39 eV, 26% of their mean size", "signs": "agree"}, "in_rev-vdW-DF2": {"depth_Å": -1.1, "height_over_the_clean_face's_outermost_atoms_Å": 0.72, "nearest_neighbours_Å": {"Si": [1.71], "Rh": [2.02, 2.02]}, "nearest_other_guest_Å": 2.83, "bader_charge_e": -1.26, "largest_move_of_a_film_atom_Å": 1.14, "strain_energy_of_the_film_without_its_guests_on_the_structures_mesh_eV": 6.34, "wavenumbers_cm-1": "405 453 713", "it_and_its_neighbours_Å": "N 0.00 0.00 0.72; Si -0.47 -1.64 0.90; Rh -0.92 1.06 -0.73; Rh 1.31 -0.42 -0.76; N 1.91 2.37 -0.07; N -2.26 2.22 0.29; N 0.58 -2.87 1.43; N 1.25 4.68 1.13; N 2.80 -1.42 0.26; N 4.21 3.33 1.33; N -2.14 -1.85 0.52"}}, "shallow": {"energy_over_that_on_the_face_eV": {"rev-vdW-DF2": 0.01, "RPBE": 0.07, "BEEF-vdW": 0.15, "r²SCAN+rVV10": 0.04, "range": "0.14 eV, of values near zero", "signs": "too near zero to tell"}, "in_rev-vdW-DF2": {"depth_Å": 0.35, "height_over_the_clean_face's_outermost_atoms_Å": -0.45, "nearest_neighbours_Å": {"Si": [1.74, 1.79], "Rh": [2.06, 2.07]}, "nearest_other_guest_Å": 2.75, "bader_charge_e": -1.65, "largest_move_of_a_film_atom_Å": 1.25, "strain_energy_of_the_film_without_its_guests_on_the_structures_mesh_eV": 6.79, "wavenumbers_cm-1": "399 585 774", "it_and_its_neighbours_Å": "N 0.00 0.00 -0.45; Si 1.16 -0.64 -1.58; Si -0.90 -1.15 0.59; Rh -1.96 0.50 -0.84; Rh 0.94 1.83 -0.69; N -4.38 -1.28 0.17; N 0.21 -2.45 0.78; N 1.30 2.47 1.69; N 4.21 1.21 1.28; N 3.54 3.56 0.12; N -1.99 -0.13 1.45; N -1.28 3.48 0.46"}}, "deep": {"energy_over_that_on_the_face_eV": {"rev-vdW-DF2": 1.2, "RPBE": 1.24, "BEEF-vdW": 1.25, "r²SCAN+rVV10": 1.35, "range": "0.15 eV, 12% of their mean size", "signs": "agree"}, "in_rev-vdW-DF2": {"depth_Å": 3.61, "height_over_the_clean_face's_outermost_atoms_Å": -3.9, "nearest_neighbours_Å": {"Si": [1.76, 1.8, 1.81], "Rh": [1.96]}, "nearest_other_guest_Å": 5.01, "bader_charge_e": -2.0, "largest_move_of_a_film_atom_Å": 1.11, "strain_energy_of_the_film_without_its_guests_on_the_structures_mesh_eV": 7.74, "wavenumbers_cm-1": "493 624 721", "it_and_its_neighbours_Å": "N 0.00 0.00 -3.90; Si 1.67 0.25 -4.40; Si -0.97 -0.33 -5.38; Si 0.15 -1.22 -2.57; Rh -1.20 1.23 -2.96; N -2.84 -1.51 0.19; N 2.11 -1.53 0.39; N 2.85 2.34 1.61; N -3.29 0.97 1.30; N -3.85 3.35 0.14; N -0.44 -0.52 1.51; N 0.23 3.44 0.63"}}}, "barriers": {"from the face to the shallow state": "Unknown, which doesn't show that it's high. The path has a hump, at which no saddle was found.", "from the shallow state to the deep state": "Unknown, which doesn't show that it's high. The search with the potential found no route."}, "doubts": ["Some of these results are doubtful; see the notes after them."], "notes_on_the_results": {"doubts": ["The state on the face isn't the lowest that was found. A structure with one of the film's atoms moved by over 1.5 Å lies 1.59 eV lower, in rev-vdW-DF2 on the structures' mesh, and such structures weren't sought for themselves.", "The shallow state has a whole plane of the film shifted sideways by 0.5 Å, so its energy may depend on the slab's size.", "The shallow state isn't the lowest that was found. A structure with whole planes of the film slid sideways lies 1.39 eV lower, in rev-vdW-DF2 on the structures' mesh, and such structures weren't sought for themselves.", "The deep state isn't the lowest that was found. A structure with one of the film's atoms moved by over 1.5 Å lies 0.76 eV lower, in rev-vdW-DF2 on the structures' mesh, and such structures weren't sought for themselves."]}, "run_times": ["rev-vdW-DF2 single points on a crystal at several volumes in VASP (8 atoms): 872 s on 16 vCPUs (AMD EPYC).", "RPBE single points on a crystal at several volumes in VASP (8 atoms): 295 s on 16 vCPUs (AMD EPYC).", "BEEF-vdW single points on a crystal at several volumes in VASP (8 atoms): 846 s on 16 vCPUs (AMD EPYC).", "r²SCAN+rVV10 single points on a crystal at several volumes in VASP (8 atoms): 819 s on 16 vCPUs (AMD EPYC).", "a search with the learned potential PET-MAD, 8 runs (64 to 72 atoms): 33 to 10,828 s each on 16 vCPUs (AMD EPYC, Intel Xeon).", "rev-vdW-DF2 relaxation of a slab in VASP, with the learned potential PET-MAD choosing the steps, 24 runs (64 to 72 atoms): 619 to 7,079 s each on 16 vCPUs (AMD EPYC, Intel Xeon).", "rev-vdW-DF2 single point on a slab in VASP, with Bader's charges by critic2, 7 runs (64 to 72 atoms): 447 to 1,119 s each on 16 vCPUs (AMD EPYC).", "RPBE, BEEF-vdW and r²SCAN+rVV10 single points on a slab in VASP, 5 runs (64 to 72 atoms): 2,092 to 5,118 s each on 16 vCPUs (AMD EPYC, Intel Xeon).", "rev-vdW-DF2 test for spin in VASP (64 atoms): 1,634 s on 16 vCPUs (AMD EPYC).", "rev-vdW-DF2 test for spin, force constants of a guest, and single point without it in VASP, 4 runs (72 atoms): 3,015 to 11,750 s each on 16 vCPUs (AMD EPYC, Intel Xeon).", "rev-vdW-DF2 search for a saddle in VASP, with the learned potential PET-MAD choosing the steps, 3 runs (72 atoms): 1,620 to 5,193 s each on 16 vCPUs (AMD EPYC).", "rev-vdW-DF2 band between two minima in VASP, with the learned potential PET-MAD choosing the steps (72 atoms): 13,565 s on 32 vCPUs (AMD EPYC).", "rev-vdW-DF2 relaxation of a molecule, and its single points in four functionals, in VASP, 2 runs (2 to 4 atoms): 132 to 197 s each on 16 vCPUs (AMD EPYC, Intel Xeon)."]}